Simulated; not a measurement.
{"formula": "Rb4LiCe3Se8", "space_group": "R-3m", "property": "electric field gradients and quadrupole couplings", "method": {"name": "r²SCAN+rVV10", "program": "dft", "known_error": "In our tests on 74 crystals, none a known magnet or with a U, 83 quadrupole couplings lay typically 10% from the measured ones, but small ones can be far off, and in four salts with nearly degenerate d orbitals Fe's Mössbauer splittings were mostly 1.6 to 3 times too large."}, "notes": ["The gradients are for atoms at rest. Vzz is the tensor's principal value of largest size. A coupling is the size of eQVzz/h, for the isotope's tabulated quadrupole moment Q (Stone, IAEA, INDC(NDS)-0833, 2021). A site's number counts its element's sites in the structure's order.", "Spin–orbit coupling is left out, which can move the gradients at and beside Ce. In our tests it moved some heavy elements' by next to nothing, and Bi's in Bi₂Se₃ by over half.", "The gradients are those of the magnetic state, whose order, uneven filling of the orbitals or slight distortion can give a site a gradient or an asymmetry that the structure's symmetry forbids. Where it makes a site's atoms differ, the largest is given. An NQR line leaves out the hyperfine field of that order, which would split it.", "The remaining notes are on the crystal's structure and ground state.", "r²SCAN leaves the 4f electron of trivalent Ce at the Fermi level, which can make an insulator a metal. A partly filled 4f shell has several states in r²SCAN, and a calculation can end in one that is up to 0.1 eV per atom above the lowest.", "r²SCAN+rVV10 can give a metal moments that are too large, or that the real one lacks, and can choose the wrong order."], "caution": "Some of these results are doubtful; see the notes after them.", "values": {"sites": {"Rb1": {"Vzz_1e21_V_per_m2": -5.82, "asymmetry": 0.0, "isotope": "87Rb", "quadrupole_coupling_size_MHz": 18.8, "highest_NQR_line_MHz": 9.39}, "Rb2": {"Vzz_1e21_V_per_m2": -4.84, "asymmetry": 0.12, "isotope": "87Rb", "quadrupole_coupling_size_MHz": 15.6, "highest_NQR_line_MHz": 7.83}, "Li": {"Vzz_1e21_V_per_m2": 0.02}, "Ce": {"Vzz_1e21_V_per_m2": null}, "Se1": {"Vzz_1e21_V_per_m2": -0.04, "asymmetry": 0.0}, "Se2": {"Vzz_1e21_V_per_m2": -1.99, "asymmetry": 0.39}}}, "structure": {"cell": {"a": 8.573, "c": 23.482}, "sites": [["Rb", "3a", 0, 0, 0], ["Rb", "9e", 0.5, 0, 0], ["Li", "3b", 0, 0, 0.5], ["Ce", "9d", 0.5, 0, 0.5], ["Se", "6c", 0, 0, 0.2341], ["Se", "18h", 0.1628, 0.8372, 0.1018]], "relaxed_in": "r²SCAN+rVV10", "starting_structure": "a calculated one from the Alexandria database"}, "ground_state": {"method": "r²SCAN+rVV10", "program": "dft", "energy_above_hull_meV_per_atom": 38, "magnetic_order": "ferromagnetic", "kind_of_order_is_decided_in_this_method": false}, "notes_on_the_results": {"notes": ["In 10²¹ V/m², Vzz comes out as +7.49 (asymmetry 0.15) at Ce. That isn't given as a value, since the f shell may be partly filled, and this calculation can't be relied on for which of its orbitals are filled.", "At Rb1, Rb2, Se1 and Se2, a coarser mesh of k-points may change the gradient by up to a quarter, or by 0.04 × 10²¹ V/m² where it is small.", "At Li the asymmetry comes out as 0.00, with Vzz along c, and 7Li's coupling and highest NQR line as 0.024 and 0.012 MHz. Only Vzz is given as a value, and it shows only that the gradient is near zero, since in a metal so small a one may be mostly the k-mesh's noise.", "The remaining notes are on the crystal's structure and ground state.", "The magnetic order is undecided, since the lowest states are too close to rank with confidence.", "The ground state's Fermi level lies less than 0.1 eV above a gap of about 0.6 eV, with 1 electron between them for every 16 atoms, and less than 0.1 eV below a gap of about 0.4 eV, with 2 holes between them for every 16 atoms."]}, "run_times": {"this_property": ["r²SCAN+rVV10 single point with electric field gradients, 2 runs (16 atoms, spin-polarised): 4.9 min (6×6×6 k-mesh) and 10 min (432 k-points) on 16 vCPUs (Intel Xeon)."]}}